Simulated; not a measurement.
{"pair": "Ar–Cd", "atomic_numbers": [18, 48], "series": ["Short-range repulsion between Ar and another atom", "Short-range repulsion between Cd and another atom"], "about": "The energy of two neutral atoms as they're pushed together, over that of the separate atoms in the same method. It sets how an ion scatters and slows in plasma etching, sputtering and implantation. Each value is that of the lowest electronic state found with the nuclei at rest. A real collision can be too fast to stay in that state, and can eject electrons, and in a solid the neighbours change the last few eV.", "method": "All-electron calculations in PySCF, spin-unrestricted, with scalar relativity (spin-free X2C), Gaussian nuclei, density fitting and no spin–orbit coupling. The basis is Dyall's uncontracted all-electron triple-zeta one, to which we added even-tempered diffuse functions, and d and f functions in its gaps. It has no counterpoise correction. Of the functionals, r²SCAN is the main one, and only ωB97M-V has a term for dispersion.", "search": "At each distance r²SCAN searched the spins and the numbers of filled σ, π, δ and φ orbitals, in the like double-zeta basis, with real orbitals and the symmetry C2v. It moved one electron at a time, tried the neighbouring distances' configurations and orbitals, and tried opposite spins on the two atoms. The other methods ranked up to twelve of its configurations within 2 eV of its lowest, in that basis. Its own lowest few and each of theirs were then run in the triple-zeta basis, where each method gives its lowest. They all start from r²SCAN's orbitals, so they can miss a state that it puts higher or lacks, as where Hartree–Fock would part the two spins further, or slide into another of the same symmetry. No solution's stability was tested, so one may be a saddle point, and too high. For each free atom, up to eight within 2 eV were run in every method. A d-block atom was also run from every high-spin filling of its s and d orbitals, and of their hybrids. Under about 100 eV, Hartree–Fock then made a like search of its own for the pair, and gives the lower of its two results. MP2 and CCSD(T) weren't run on that search's states.", "correlated_methods": "CCSD(T) is unrestricted MP2 in the triple-zeta basis, plus the difference between CCSD(T) and MP2 in the double-zeta one, without its highest empty orbitals. For the pair it's the lowest over the configurations that are lowest in r²SCAN, ωB97M-V or MP2. A run with an amplitude over 0.6 has broken down, and isn't counted, for the pair or for an atom. CCSD(T) also needs the same Hartree–Fock determinant in both bases. So under 100 eV it isn't given where a jump in the difference between their MP2 correlation energies suggests otherwise, as at about 0.2% of points. MP2 and CCSD(T) correlate the outer 28 of the 66 electrons, and are given only at distances where a gap still lies between those and the rest. In MP2 tests of four heavy pairs that freeze shallow shells, that raised the repulsion by up to 4% at 20 to 110 eV, and by up to 16% at a few eV.", "formulas": "ZBL, Kr–C and Molière aren't calculations of this pair. They're the general screened Coulomb formulas that simulators of sputtering and implantation use, with the last two on Firsov's screening length, as in SDTrimSP's manual (Mutzke et al., report IPP 2019-02).", "numerical_checks": "A sample of 89 pairs was searched again, about twice as widely. Atoms with open d shells are the hardest to search, and there is one such atom in 39 of those pairs, and two in 14. Of the sample's 1845 distances, the second search was over 0.05 eV lower at 5 (at worst by 0.08 eV, for Mg–La at 2.2 Å, or 4% of its energy of 2.11 eV), and the first at 4 (at worst by 0.12 eV, for Br–Zr at 2 Å, or 7.1% of its energy of -1.67 eV). At 24 test geometries of 12 pairs, a much finer grid, exact integrals on the same density, and dropping fewer nearly dependent functions each moved r²SCAN's repulsion by at most 0.004 eV, and at most 0.7%.", "lab_check": "This sort of pair hasn't been checked against measurements, which we have only for pairs of noble gases. Pairs of noble gases missed our check against 26 curves of 14 pairs, which were fitted to the scattering of fast beams between 1954 and 1974, and mostly come from one review (Leonas, Sov. Phys. Usp. 15, 266 (1973)). At the middles of those curves, from 0.4 to 78 eV, r²SCAN's closest approach is off by a mean 5.4% (the mark was 5%, the signed mean is +3.7% and the worst 13%), CCSD(T)'s by 5.4% and the ZBL formula's by 9.7%. In its changes between pairs, of a mean 0.61 Å, r²SCAN is off by 21% (the mark was a third), with the right sign in 219 of the 222 over 0.1 Å.", "doubts": ["Some of these results are doubtful; see the notes after them."], "free_atoms_in_r²SCAN": {"Ar": {"spin": 0, "highest_filled_level_eV": -10.71}, "Cd": {"spin": 0, "highest_filled_level_eV": -5.84}}, "energies_eV": [{"distance_Å": 0.25, "r²SCAN": 9073.5, "LDA": 9051.7, "PBE0": 9069.5, "ωB97M-V": 9074.6, "Hartree–Fock": 9086.3, "ZBL": 9123.0, "Kr–C": 8944.3, "Molière": 8942.4}, {"distance_Å": 0.3, "r²SCAN": 6061.8, "LDA": 6042.2, "PBE0": 6058.8, "ωB97M-V": 6063.1, "Hartree–Fock": 6076.8, "MP2": 6070.8, "CCSD(T)": 6071.8, "ZBL": 5923.0, "Kr–C": 5844.4, "Molière": 6048.2}, {"distance_Å": 0.35, "r²SCAN": 4139.4, "LDA": 4124.5, "PBE0": 4137.1, "ωB97M-V": 4140.5, "Hartree–Fock": 4149.5, "MP2": 4145.4, "CCSD(T)": 4146.1, "ZBL": 4013.2, "Kr–C": 3976.6, "Molière": 4281.1}, {"distance_Å": 0.4, "r²SCAN": 2896.1, "LDA": 2883.5, "PBE0": 2894.4, "ωB97M-V": 2897.0, "Hartree–Fock": 2904.9, "MP2": 2899.7, "CCSD(T)": 2900.8, "ZBL": 2811.6, "Kr–C": 2790.6, "Molière": 3129.1}, {"distance_Å": 0.45, "r²SCAN": 2095.6, "LDA": 2084.6, "PBE0": 2094.5, "ωB97M-V": 2096.8, "Hartree–Fock": 2103.5, "MP2": 2099.0, "CCSD(T)": 2100.1, "ZBL": 2023.4, "Kr–C": 2007.5, "Molière": 2340.7}, {"distance_Å": 0.5, "r²SCAN": 1557.3, "LDA": 1547.7, "PBE0": 1556.2, "ωB97M-V": 1558.5, "Hartree–Fock": 1564.2, "MP2": 1560.7, "CCSD(T)": 1561.3, "ZBL": 1488.5, "Kr–C": 1474.1, "Molière": 1781.2}, {"distance_Å": 0.6, "r²SCAN": 916.1, "LDA": 908.7, "PBE0": 915.3, "ωB97M-V": 917.1, "Hartree–Fock": 921.8, "MP2": 918.4, "CCSD(T)": 919.2, "ZBL": 848.3, "Kr–C": 835.2, "Molière": 1069.3}, {"distance_Å": 0.7, "r²SCAN": 544.3, "LDA": 538.1, "PBE0": 543.5, "ωB97M-V": 544.7, "Hartree–Fock": 548.9, "MP2": 545.0, "CCSD(T)": 545.9, "ZBL": 509.4, "Kr–C": 498.4, "Molière": 663.6}, {"distance_Å": 0.8, "r²SCAN": 325.8, "LDA": 321.2, "PBE0": 325.3, "ωB97M-V": 326.2, "Hartree–Fock": 329.3, "MP2": 326.0, "CCSD(T)": 326.8, "ZBL": 317.9, "Kr–C": 309.2, "Molière": 421.1}, {"distance_Å": 0.9, "r²SCAN": 203.0, "LDA": 199.5, "PBE0": 202.8, "ωB97M-V": 203.4, "Hartree–Fock": 206.0, "MP2": 203.0, "CCSD(T)": 203.7, "ZBL": 204.5, "Kr–C": 197.6, "Molière": 271.7}, {"distance_Å": 1.0, "r²SCAN": 132.0, "LDA": 129.2, "PBE0": 131.9, "ωB97M-V": 132.5, "Hartree–Fock": 134.9, "MP2": 132.0, "CCSD(T)": 132.7, "ZBL": 134.8, "Kr–C": 129.1, "Molière": 177.5}, {"distance_Å": 1.1, "r²SCAN": 88.74, "LDA": 86.35, "PBE0": 88.71, "ωB97M-V": 89.14, "Hartree–Fock": 91.47, "MP2": 88.7, "CCSD(T)": 89.38, "ZBL": 90.71, "Kr–C": 85.83, "Molière": 117.2}, {"distance_Å": 1.2, "r²SCAN": 60.77, "LDA": 58.71, "PBE0": 60.78, "ωB97M-V": 61.16, "Hartree–Fock": 63.35, "MP2": 60.74, "CCSD(T)": 61.36, "ZBL": 62.18, "Kr–C": 57.83, "Molière": 78.01}, {"distance_Å": 1.3, "r²SCAN": 41.97, "LDA": 40.19, "PBE0": 42.0, "ωB97M-V": 42.34, "Hartree–Fock": 44.34, "MP2": 41.95, "CCSD(T)": 42.52, "ZBL": 43.34, "Kr–C": 39.37, "Molière": 52.29}, {"distance_Å": 1.4, "r²SCAN": 29.09, "LDA": 27.57, "PBE0": 29.15, "ωB97M-V": 29.43, "Hartree–Fock": 31.18, "MP2": 29.09, "CCSD(T)": 29.58, "ZBL": 30.67, "Kr–C": 27.03, "Molière": 35.26}, {"distance_Å": 1.5, "r²SCAN": 20.24, "LDA": 18.95, "PBE0": 20.32, "ωB97M-V": 20.53, "Hartree–Fock": 22.01, "MP2": 20.25, "CCSD(T)": 20.65, "ZBL": 22.0, "Kr–C": 18.69, "Molière": 23.9}, {"distance_Å": 1.6, "r²SCAN": 14.15, "LDA": 13.06, "PBE0": 14.24, "ωB97M-V": 14.4, "Hartree–Fock": 15.62, "MP2": 14.18, "CCSD(T)": 14.49, "ZBL": 15.99, "Kr–C": 12.99, "Molière": 16.27}, {"distance_Å": 1.8, "r²SCAN": 7.085, "LDA": 6.315, "PBE0": 7.185, "ωB97M-V": 7.249, "Hartree–Fock": 8.078, "MP2": 7.132, "CCSD(T)": 7.312, "ZBL": 8.745, "Kr–C": 6.364, "Molière": 7.625}, {"distance_Å": 2.0, "r²SCAN": 3.677, "LDA": 3.125, "PBE0": 3.78, "ωB97M-V": 3.796, "Hartree–Fock": 4.387, "MP2": 3.734, "CCSD(T)": 3.837, "ZBL": 4.972, "Kr–C": 3.161, "Molière": 3.618}, {"distance_Å": 2.2, "r²SCAN": 1.97, "LDA": 1.564, "PBE0": 2.067, "ωB97M-V": 2.059, "Hartree–Fock": 2.517, "MP2": 2.019, "CCSD(T)": 2.089, "ZBL": 2.918, "Kr–C": 1.587, "Molière": 1.735}, {"distance_Å": 2.4, "r²SCAN": 1.076, "LDA": 0.771, "PBE0": 1.16, "ωB97M-V": 1.14, "Hartree–Fock": 1.512, "MP2": 1.108, "CCSD(T)": 1.165, "ZBL": 1.756, "Kr–C": 0.804, "Molière": 0.838}, {"distance_Å": 2.6, "r²SCAN": 0.592, "LDA": 0.358, "PBE0": 0.658, "ωB97M-V": 0.633, "Hartree–Fock": 0.937, "MP2": 0.601, "CCSD(T)": 0.653, "ZBL": 1.078, "Kr–C": 0.41, "Molière": 0.408}, {"distance_Å": 2.8, "r²SCAN": 0.322, "LDA": 0.143, "PBE0": 0.372, "ωB97M-V": 0.345, "Hartree–Fock": 0.591, "MP2": 0.315, "CCSD(T)": 0.361, "ZBL": 0.671, "Kr–C": 0.21, "Molière": 0.2}, {"distance_Å": 3.0, "r²SCAN": 0.171, "LDA": 0.034, "PBE0": 0.207, "ωB97M-V": 0.18, "Hartree–Fock": 0.375, "MP2": 0.152, "CCSD(T)": 0.192, "ZBL": 0.423, "Kr–C": 0.109, "Molière": 0.098}, {"distance_Å": 3.25, "r²SCAN": 0.073, "LDA": -0.024, "PBE0": 0.095, "ωB97M-V": 0.071, "Hartree–Fock": 0.212, "MP2": 0.047, "CCSD(T)": 0.078, "ZBL": 0.241, "Kr–C": 0.048, "Molière": 0.041}, {"distance_Å": 3.5, "r²SCAN": 0.026, "LDA": -0.041, "PBE0": 0.039, "ωB97M-V": 0.02, "Hartree–Fock": 0.119, "MP2": 0.0, "CCSD(T)": 0.023, "ZBL": 0.138, "Kr–C": 0.021, "Molière": 0.017}], "closest_approach": {"about": "The turning point of a head-on collision with that energy in the centre-of-mass frame, by interpolating each method's energies.", "values": [{"energy_eV": 1, "distance_Å": {"r²SCAN": 2.425, "LDA": 2.327, "PBE0": 2.452, "ωB97M-V": 2.445, "Hartree–Fock": 2.572, "MP2": 2.434, "CCSD(T)": 2.453, "ZBL": 2.631, "Kr–C": 2.336, "Molière": 2.351}, "formulas'_errors_in_%_of_r²SCAN's_distance": {"ZBL": 8.5, "Kr–C": -3.7, "Molière": -3.0}, "of_the_methods_but_Hartree–Fock": {"spread_in_%_of_r²SCAN's_distance": 5.2, "against_ZBL": "all stop the atoms closer together"}}, {"energy_eV": 3, "distance_Å": {"r²SCAN": 2.064, "LDA": 2.012, "PBE0": 2.075, "ωB97M-V": 2.076, "Hartree–Fock": 2.135, "MP2": 2.07, "CCSD(T)": 2.08, "ZBL": 2.189, "Kr–C": 2.015, "Molière": 2.051}, "formulas'_errors_in_%_of_r²SCAN's_distance": {"ZBL": 6.1, "Kr–C": -2.4, "Molière": -0.7}, "of_the_methods_but_Hartree–Fock": {"spread_in_%_of_r²SCAN's_distance": 3.3, "against_ZBL": "all stop the atoms closer together"}}, {"energy_eV": 10, "distance_Å": {"r²SCAN": 1.699, "LDA": 1.673, "PBE0": 1.702, "ωB97M-V": 1.705, "Hartree–Fock": 1.734, "MP2": 1.7, "CCSD(T)": 1.707, "ZBL": 1.754, "Kr–C": 1.673, "Molière": 1.728}, "formulas'_errors_in_%_of_r²SCAN's_distance": {"ZBL": 3.3, "Kr–C": -1.5, "Molière": 1.7}, "of_the_methods_but_Hartree–Fock": {"spread_in_%_of_r²SCAN's_distance": 2.0, "against_ZBL": "all stop the atoms closer together"}}, {"energy_eV": 30, "distance_Å": {"r²SCAN": 1.392, "LDA": 1.378, "PBE0": 1.392, "ωB97M-V": 1.395, "Hartree–Fock": 1.411, "MP2": 1.392, "CCSD(T)": 1.396, "ZBL": 1.406, "Kr–C": 1.372, "Molière": 1.441}, "formulas'_errors_in_%_of_r²SCAN's_distance": {"ZBL": 1.1, "Kr–C": -1.4, "Molière": 3.6}, "of_the_methods_but_Hartree–Fock": {"spread_in_%_of_r²SCAN's_distance": 1.3, "against_ZBL": "all stop the atoms closer together"}}, {"energy_eV": 100, "distance_Å": {"r²SCAN": 1.069, "LDA": 1.063, "PBE0": 1.069, "ωB97M-V": 1.07, "Hartree–Fock": 1.076, "MP2": 1.069, "CCSD(T)": 1.071, "ZBL": 1.075, "Kr–C": 1.062, "Molière": 1.139}, "formulas'_errors_in_%_of_r²SCAN's_distance": {"ZBL": 0.5, "Kr–C": -0.7, "Molière": 6.5}, "of_the_methods_but_Hartree–Fock": {"spread_in_%_of_r²SCAN's_distance": 0.8, "against_ZBL": "all stop the atoms closer together"}}, {"energy_eV": 300, "distance_Å": {"r²SCAN": 0.817, "LDA": 0.814, "PBE0": 0.817, "ωB97M-V": 0.817, "Hartree–Fock": 0.819, "MP2": 0.817, "CCSD(T)": 0.817, "ZBL": 0.813, "Kr–C": 0.807, "Molière": 0.877}, "formulas'_errors_in_%_of_r²SCAN's_distance": {"ZBL": -0.5, "Kr–C": -1.3, "Molière": 7.4}, "of_the_methods_but_Hartree–Fock": {"spread_in_%_of_r²SCAN's_distance": 0.4, "against_ZBL": "all stop the atoms farther apart"}}, {"energy_eV": 1000, "distance_Å": {"r²SCAN": 0.583, "LDA": 0.582, "PBE0": 0.583, "ωB97M-V": 0.583, "Hartree–Fock": 0.584, "MP2": 0.584, "CCSD(T)": 0.584, "ZBL": 0.57, "Kr–C": 0.567, "Molière": 0.614}, "formulas'_errors_in_%_of_r²SCAN's_distance": {"ZBL": -2.3, "Kr–C": -2.7, "Molière": 5.2}, "of_the_methods_but_Hartree–Fock": {"spread_in_%_of_r²SCAN's_distance": 0.4, "against_ZBL": "all stop the atoms farther apart"}}, {"energy_eV": 3000, "distance_Å": {"r²SCAN": 0.3948, "LDA": 0.3942, "PBE0": 0.3948, "ωB97M-V": 0.3949, "Hartree–Fock": 0.3953, "MP2": 0.395, "CCSD(T)": 0.3951, "ZBL": 0.3906, "Kr–C": 0.3895, "Molière": 0.407}, "formulas'_errors_in_%_of_r²SCAN's_distance": {"ZBL": -1.1, "Kr–C": -1.4, "Molière": 3.1}, "of_the_methods_but_Hartree–Fock": {"spread_in_%_of_r²SCAN's_distance": 0.2, "against_ZBL": "all stop the atoms farther apart"}}]}, "momentum_transfer_cross_section": {"about": "The classical scattering integral of 1 − cos θ over the impact area, at that energy in the centre-of-mass frame, by our own quadrature. A calculated curve counts only where it's positive, so the pair's attraction is left out. The nuclear stopping is the energy that the moving atom loses to one at rest, integrated over the impact area, and so is that area times half its loss in a head-on collision. It's for the elements' mean masses, and leaves out electronic stopping.", "values": [{"energy_eV": 100, "area_Å²": {"r²SCAN": 4.24, "LDA": 4.19, "PBE0": 4.24, "ωB97M-V": 4.26, "Hartree–Fock": 4.32, "MP2": 4.24, "CCSD(T)": 4.26, "ZBL": 4.28, "Kr–C": 4.16, "Molière": 4.72}, "formulas'_errors_in_%_of_r²SCAN's_area": {"ZBL": 0.8, "Kr–C": -2.0, "Molière": 11.1}, "nuclear_stopping": {"Ar on Cd": {"energy_in_the_laboratory_eV": 136, "eV_Å²": {"r²SCAN": 223.0, "ZBL": 224.0}}, "Cd on Ar": {"energy_in_the_laboratory_eV": 381, "eV_Å²": {"r²SCAN": 626.0, "ZBL": 631.0}}}}, {"energy_eV": 300, "area_Å²": {"r²SCAN": 2.52, "LDA": 2.49, "PBE0": 2.51, "ωB97M-V": 2.52, "Hartree–Fock": 2.53, "MP2": 2.52, "CCSD(T)": 2.52, "ZBL": 2.52, "Kr–C": 2.48, "Molière": 2.91}, "formulas'_errors_in_%_of_r²SCAN's_area": {"ZBL": 0.1, "Kr–C": -1.4, "Molière": 15.6}, "nuclear_stopping": {"Ar on Cd": {"energy_in_the_laboratory_eV": 407, "eV_Å²": {"r²SCAN": 396.0, "ZBL": 396.0}}, "Cd on Ar": {"energy_in_the_laboratory_eV": 1144, "eV_Å²": {"r²SCAN": 1110.0, "ZBL": 1120.0}}}}, {"energy_eV": 1000, "area_Å²": {"r²SCAN": 1.34, "LDA": 1.34, "PBE0": 1.34, "ωB97M-V": 1.34, "Hartree–Fock": 1.35, "MP2": 1.34, "CCSD(T)": 1.34, "ZBL": 1.29, "Kr–C": 1.28, "Molière": 1.51}, "formulas'_errors_in_%_of_r²SCAN's_area": {"ZBL": -3.8, "Kr–C": -4.8, "Molière": 12.8}, "nuclear_stopping": {"Ar on Cd": {"energy_in_the_laboratory_eV": 1355, "eV_Å²": {"r²SCAN": 704.0, "ZBL": 677.0}}, "Cd on Ar": {"energy_in_the_laboratory_eV": 3814, "eV_Å²": {"r²SCAN": 1980.0, "ZBL": 1910.0}}}}, {"energy_eV": 3000, "area_Å²": {"r²SCAN": 0.657, "LDA": 0.655, "PBE0": 0.657, "ωB97M-V": 0.657, "Hartree–Fock": 0.659, "MP2": 0.658, "CCSD(T)": 0.658, "ZBL": 0.637, "Kr–C": 0.633, "Molière": 0.72}, "formulas'_errors_in_%_of_r²SCAN's_area": {"ZBL": -3.1, "Kr–C": -3.7, "Molière": 9.5}, "nuclear_stopping": {"Ar on Cd": {"energy_in_the_laboratory_eV": 4066, "eV_Å²": {"r²SCAN": 1030.0, "ZBL": 1000.0}}, "Cd on Ar": {"energy_in_the_laboratory_eV": 11442, "eV_Å²": {"r²SCAN": 2910.0, "ZBL": 2820.0}}}}]}, "electronic_states": {"about": "In r²SCAN. The screening is the energy as a share of the bare nuclei's repulsion. The spin is the excess of electrons with one spin over those with the other, or 2S. Where S² is well over S(S + 1), the determinant mixes several spin states, and its spin needn't be the true ground state's. Other methods' spins are given where their lowest configuration's differs. A dipole is positive if the second atom's end is. The next configuration's energy is over the lowest's, and is given only where one that was run lies within 1 eV. It has to differ in its numbers of σ, π, δ or φ electrons, or of doubly filled orbitals.", "values": [{"distance_Å": 0.25, "screening": 0.182, "electrons": "26 σ, 28 π, 12 δ", "spin": 0, "S²": 0.0, "highest_filled_level_eV": -8.06, "dipole_D": -0.36, "starts_tried": 6}, {"distance_Å": 0.3, "screening": 0.146, "electrons": "26 σ, 28 π, 12 δ", "spin": 0, "S²": 0.0, "highest_filled_level_eV": -7.46, "dipole_D": -1.59, "starts_tried": 9}, {"distance_Å": 0.35, "screening": 0.116, "electrons": "27 σ, 28 π, 11 δ", "spin": 2, "S²": 2.01, "highest_filled_level_eV": -5.47, "dipole_D": -2.28, "starts_tried": 15}, {"distance_Å": 0.4, "screening": 0.0931, "electrons": "28 σ, 28 π, 10 δ", "spin": 0, "S²": 1.0, "highest_filled_level_eV": -3.66, "dipole_D": -3.9, "spin_in_other_methods": {"LDA": 2, "PBE0": 2, "ωB97M-V": 2, "Hartree–Fock": 2, "MP2": 2, "CCSD(T)": 2}, "next_configuration_eV": 0.98, "starts_tried": 18}, {"distance_Å": 0.45, "screening": 0.0758, "electrons": "28 σ, 28 π, 10 δ", "spin": 0, "S²": 1.0, "highest_filled_level_eV": -0.72, "dipole_D": -3.58, "spin_in_other_methods": {"LDA": 2, "PBE0": 2, "ωB97M-V": 2, "Hartree–Fock": 2, "MP2": 2, "CCSD(T)": 2}, "next_configuration_eV": 0.76, "starts_tried": 18}, {"distance_Å": 0.5, "screening": 0.0626, "electrons": "28 σ, 29 π, 9 δ", "spin": 2, "S²": 2.01, "highest_filled_level_eV": -2.16, "dipole_D": -3.01, "next_configuration_eV": 0.95, "starts_tried": 20}, {"distance_Å": 0.6, "screening": 0.0442, "electrons": "29 σ, 29 π, 8 δ", "spin": 2, "S²": 2.0, "highest_filled_level_eV": -2.76, "dipole_D": -3.28, "spin_in_other_methods": {"MP2": 0, "CCSD(T)": 0}, "next_configuration_eV": 0.43, "starts_tried": 19}, {"distance_Å": 0.7, "screening": 0.0306, "electrons": "30 σ, 28 π, 8 δ", "spin": 0, "S²": 0.0, "highest_filled_level_eV": -3.51, "dipole_D": 1.18, "starts_tried": 9}, {"distance_Å": 0.8, "screening": 0.0209, "electrons": "30 σ, 28 π, 8 δ", "spin": 0, "S²": 0.0, "highest_filled_level_eV": -3.56, "dipole_D": 1.07, "starts_tried": 8}, {"distance_Å": 0.9, "screening": 0.0147, "electrons": "30 σ, 28 π, 8 δ", "spin": 0, "S²": 0.0, "highest_filled_level_eV": -3.78, "dipole_D": -0.06, "starts_tried": 8}, {"distance_Å": 1.0, "screening": 0.0106, "electrons": "30 σ, 28 π, 8 δ", "spin": 0, "S²": 0.0, "highest_filled_level_eV": -3.88, "dipole_D": -1.16, "starts_tried": 7}, {"distance_Å": 1.1, "screening": 0.00785, "electrons": "30 σ, 28 π, 8 δ", "spin": 0, "S²": 0.0, "highest_filled_level_eV": -3.87, "dipole_D": -2.14, "starts_tried": 7}, {"distance_Å": 1.2, "screening": 0.00586, "electrons": "30 σ, 28 π, 8 δ", "spin": 0, "S²": 0.0, "highest_filled_level_eV": -3.84, "dipole_D": -2.98, "starts_tried": 7}, {"distance_Å": 1.3, "screening": 0.00439, "electrons": "30 σ, 28 π, 8 δ", "spin": 0, "S²": 0.0, "highest_filled_level_eV": -3.82, "dipole_D": -3.64, "starts_tried": 8}, {"distance_Å": 1.4, "screening": 0.00327, "electrons": "30 σ, 28 π, 8 δ", "spin": 0, "S²": 0.0, "highest_filled_level_eV": -3.83, "dipole_D": -4.09, "starts_tried": 8}, {"distance_Å": 1.5, "screening": 0.00244, "electrons": "30 σ, 28 π, 8 δ", "spin": 0, "S²": 0.0, "highest_filled_level_eV": -3.87, "dipole_D": -4.36, "starts_tried": 8}, {"distance_Å": 1.6, "screening": 0.00182, "electrons": "30 σ, 28 π, 8 δ", "spin": 0, "S²": 0.0, "highest_filled_level_eV": -3.95, "dipole_D": -4.46, "starts_tried": 7}, {"distance_Å": 1.8, "screening": 0.00103, "electrons": "30 σ, 28 π, 8 δ", "spin": 0, "S²": 0.0, "highest_filled_level_eV": -4.17, "dipole_D": -4.29, "starts_tried": 7}, {"distance_Å": 2.0, "screening": 0.000591, "electrons": "30 σ, 28 π, 8 δ", "spin": 0, "S²": 0.0, "highest_filled_level_eV": -4.44, "dipole_D": -3.79, "starts_tried": 7}, {"distance_Å": 2.2, "screening": 0.000348, "electrons": "30 σ, 28 π, 8 δ", "spin": 0, "S²": 0.0, "highest_filled_level_eV": -4.72, "dipole_D": -3.13, "starts_tried": 7}, {"distance_Å": 2.4, "screening": 0.000208, "electrons": "30 σ, 28 π, 8 δ", "spin": 0, "S²": 0.0, "highest_filled_level_eV": -4.99, "dipole_D": -2.46, "starts_tried": 5}, {"distance_Å": 2.6, "screening": 0.000124, "electrons": "30 σ, 28 π, 8 δ", "spin": 0, "S²": 0.0, "highest_filled_level_eV": -5.22, "dipole_D": -1.85, "starts_tried": 5}, {"distance_Å": 2.8, "screening": 7.26e-05, "electrons": "30 σ, 28 π, 8 δ", "spin": 0, "S²": 0.0, "highest_filled_level_eV": -5.4, "dipole_D": -1.34, "starts_tried": 5}, {"distance_Å": 3.0, "screening": 4.13e-05, "electrons": "30 σ, 28 π, 8 δ", "spin": 0, "S²": 0.0, "highest_filled_level_eV": -5.54, "dipole_D": -0.95, "starts_tried": 5}, {"distance_Å": 3.25, "screening": 1.9e-05, "electrons": "30 σ, 28 π, 8 δ", "spin": 0, "S²": 0.0, "highest_filled_level_eV": -5.66, "dipole_D": -0.6, "starts_tried": 5}, {"distance_Å": 3.5, "screening": 7.44e-06, "electrons": "30 σ, 28 π, 8 δ", "spin": 0, "S²": 0.0, "highest_filled_level_eV": -5.73, "dipole_D": -0.36, "starts_tried": 5}]}, "convergence_with_the_basis": [{"distance_Å": 0.4, "r²SCAN_eV": {"double_zeta": 2922.0, "triple_zeta": 2896.1, "quadruple_zeta": 2892.0}, "triple_over_quadruple_in_%": 0.1}, {"distance_Å": 0.8, "r²SCAN_eV": {"double_zeta": 331.4, "triple_zeta": 325.8, "quadruple_zeta": 325.0}, "triple_over_quadruple_in_%": 0.2}, {"distance_Å": 1.4, "r²SCAN_eV": {"double_zeta": 29.92, "triple_zeta": 29.09, "quadruple_zeta": 29.01}, "triple_over_quadruple_in_%": 0.3}, {"distance_Å": 2.0, "r²SCAN_eV": {"double_zeta": 3.788, "triple_zeta": 3.677, "quadruple_zeta": 3.665}, "triple_over_quadruple_in_%": 0.3}], "against_VASP": {"about": "How close VASP's PAW files can come. These are other runs than those above: r²SCAN without spin and with Fermi smearing of 0.3 eV, for the pair and its atoms, so that both codes treat spin and occupations alike. The values are free energies. VASP had its PBE-made files, a cubic box of 11 Å and the stated cutoff. Its error is against PySCF with all electrons, and includes those of its frozen cores, its overlapping spheres, its cutoff and its box, and that of PySCF's basis. The box's reached 3.5% in tests with Cs, at 3 eV. VASP's error is given as a percentage only where the all-electron repulsion is over 3 eV. A null is a run that didn't converge or finish, as VASP's may not where its spheres overlap far.", "values": [{"distance_Å": 0.9, "all_electrons_eV": 203.0, "VASP_eV": {"Ar and Cd at 400 eV": 184.9, "Ar_GW and Cd_sv_GW at 900 eV": 202.1}, "error_in_%": {"Ar and Cd at 400 eV": -8.9, "Ar_GW and Cd_sv_GW at 900 eV": -0.4}}, {"distance_Å": 1.0, "all_electrons_eV": 132.0, "VASP_eV": {"Ar and Cd at 400 eV": 132.6, "Ar_GW and Cd_sv_GW at 900 eV": 133.5}, "error_in_%": {"Ar and Cd at 400 eV": 0.4, "Ar_GW and Cd_sv_GW at 900 eV": 1.1}}, {"distance_Å": 1.1, "all_electrons_eV": 88.72, "VASP_eV": {"Ar and Cd at 400 eV": 93.94, "Ar_GW and Cd_sv_GW at 900 eV": 91.21}, "error_in_%": {"Ar and Cd at 400 eV": 5.9, "Ar_GW and Cd_sv_GW at 900 eV": 2.8}}, {"distance_Å": 1.2, "all_electrons_eV": 60.75, "VASP_eV": {"Ar and Cd at 400 eV": 65.45, "Ar_GW and Cd_sv_GW at 900 eV": 63.08}, "error_in_%": {"Ar and Cd at 400 eV": 7.7, "Ar_GW and Cd_sv_GW at 900 eV": 3.8}}, {"distance_Å": 1.3, "all_electrons_eV": 41.95, "VASP_eV": {"Ar and Cd at 400 eV": 45.16, "Ar_GW and Cd_sv_GW at 900 eV": 43.53}, "error_in_%": {"Ar and Cd at 400 eV": 7.7, "Ar_GW and Cd_sv_GW at 900 eV": 3.8}}, {"distance_Å": 1.4, "all_electrons_eV": 29.07, "VASP_eV": {"Ar and Cd at 400 eV": 31.09, "Ar_GW and Cd_sv_GW at 900 eV": 29.94}, "error_in_%": {"Ar and Cd at 400 eV": 7.0, "Ar_GW and Cd_sv_GW at 900 eV": 3.0}}, {"distance_Å": 1.5, "all_electrons_eV": 20.22, "VASP_eV": {"Ar and Cd at 400 eV": 21.47, "Ar_GW and Cd_sv_GW at 900 eV": 20.62}, "error_in_%": {"Ar and Cd at 400 eV": 6.2, "Ar_GW and Cd_sv_GW at 900 eV": 2.0}}, {"distance_Å": 1.6, "all_electrons_eV": 14.14, "VASP_eV": {"Ar and Cd at 400 eV": 14.91, "Ar_GW and Cd_sv_GW at 900 eV": 14.29}, "error_in_%": {"Ar and Cd at 400 eV": 5.4, "Ar_GW and Cd_sv_GW at 900 eV": 1.0}}, {"distance_Å": 1.8, "all_electrons_eV": 7.077, "VASP_eV": {"Ar and Cd at 400 eV": 7.36, "Ar_GW and Cd_sv_GW at 900 eV": 7.083}, "error_in_%": {"Ar and Cd at 400 eV": 4.0, "Ar_GW and Cd_sv_GW at 900 eV": 0.1}}, {"distance_Å": 2.0, "all_electrons_eV": 3.673, "VASP_eV": {"Ar and Cd at 400 eV": 3.78, "Ar_GW and Cd_sv_GW at 900 eV": 3.665}, "error_in_%": {"Ar and Cd at 400 eV": 2.9, "Ar_GW and Cd_sv_GW at 900 eV": -0.2}}, {"distance_Å": 2.2, "all_electrons_eV": 1.968, "VASP_eV": {"Ar and Cd at 400 eV": 2.013, "Ar_GW and Cd_sv_GW at 900 eV": 1.96}}]}, "notes_on_the_results": {"doubts": ["At 0.45 Å the outermost electron's level is bound by under 1 eV, if at all, so the basis may hold it too tightly."]}, "run_times": ["a free atom's levels in PySCF, in r²SCAN and then Hartree–Fock, to choose its frozen core, 2 runs (1 atoms): 3 s each on 16 vCPUs (AMD EPYC).", "all-electron runs of a free atom in PySCF: a search of its configurations in r²SCAN, and then LDA, PBE0, ωB97M-V, Hartree–Fock, MP2 and CCSD(T), 2 runs (1 atoms): 6 to 22 s each on 16 vCPUs (AMD EPYC, Intel Xeon).", "all-electron runs of the pair at each distance in PySCF: a search of its configurations in r²SCAN, and then LDA, PBE0, ωB97M-V, Hartree–Fock, MP2 and CCSD(T) (2 atoms): 1,433 s on 32 vCPUs (AMD EPYC).", "a search of the pair's configurations, in all-electron Hartree–Fock in PySCF (2 atoms): 222 s on 16 vCPUs (AMD EPYC).", "all-electron r²SCAN single points without spin in PySCF, of the pair and its atoms (2 atoms): 65 s on 16 vCPUs (AMD EPYC)."]}